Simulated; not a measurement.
{"formula": "Y2MgMnC", "space_group": "P4/mmm", "property": "magnetic ground state among collinear orders", "method": {"name": "r²SCAN", "program": "dft", "known_error": "On metals of V to Ni other than oxides and halides in our tests, it told rightly whether a magnet has a net moment or is an antiferromagnet in 82 of 96, made strong magnets' net moments 14% too large on average, and gave moments to 13 of 22 that have no magnetic order. Its competing phases and elements may have used any of our builds. Put on one zero, their energies agreed within 0.13 meV per atom in nine of ten, but about one magnetic run in fifty ended in another state."}, "notes": ["The moments are spins alone, and a site's is that within a sphere whose radius is about 0.4 of its atom's shortest bond.", "Plain r²SCAN's moments in the antiferromagnetic metals that we tested were about right where the measured ones are large, but 1 to 2 μB too high where those are about 2 μB or less. Plain r²SCAN also gives moments, small or large, to many metals that have no magnetic order."], "caution": "Some of these results are doubtful; see the notes after them.", "values": {"magnetic_order": "antiferromagnetic", "kind_of_order_is_decided_in_this_method": true, "net_moment_μB_per_formula_unit": 0.0, "site_moments_μB": {"Mn": [2.95, -2.95]}, "list_of_orders": [{"order": "the ground state's order (spins opposed in all of the Mn–Mn pairs at 3.96 Å and all at 5.08 Å)", "energy_meV_per_magnetic_atom": -183}, {"order": "spins opposed in all of the Mn–Mn pairs at 3.96 Å and none at 5.08 Å", "energy_meV_per_magnetic_atom": -176}, {"order": "spins opposed in all of the Mn–Mn pairs at 3.96 Å and half at 5.08 Å", "energy_meV_per_magnetic_atom": -121}, {"order": "spins opposed in none of the Mn–Mn pairs at 3.96 Å and all at 5.08 Å", "energy_meV_per_magnetic_atom": -50}, {"order": "parallel spins", "energy_meV_per_magnetic_atom": 0}]}, "structure": {"cell": {"a": 5.06, "c": 3.968}, "sites": [["Y", "2e", 0, 0.5, 0.5], ["Mg", "1a", 0, 0, 0], ["Mn", "1c", 0.5, 0.5, 0], ["C", "1d", 0.5, 0.5, 0.5]], "relaxed_in": "r²SCAN", "starting_structure": "a calculated one from the Alexandria database"}, "ground_state": {"method": "r²SCAN", "program": "dft", "energy_above_hull_meV_per_atom": 5}, "notes_on_the_results": {"notes": ["By their coarse meshes of k-points, the list's energies can be several meV off.", "Spins are opposed in all of the Mn–Mn pairs at 3.97 Å and in all at 5.06 Å. The spins form alternating (111) layers, 2.7 Å apart.", "This is the lowest state found from seven collinear starts. The list's distances and energies, per Mn, are from rougher runs with fewer k-points, on the structure relaxed from parallel spins. With the two compared states relaxed and with the full k-points, this state lies 181 meV per Mn below parallel spins. The list leaves out further states, from +15.6 up."]}}